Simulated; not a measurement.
{"material": "amorphous Hf₆₃Si₃₁Sr₆ oxynitride with 33% N", "family": "amorphous high-κ oxides", "design": {"base": "Hf", "second": "Si", "second_percent": 31, "third": "Sr", "third_percent": 6, "fourth": null, "fourth_percent": 0, "nitrogen": 33}, "nominal_atomic_percent": {"Hf": 23.64, "N": 20.62, "O": 41.86, "Si": 11.63, "Sr": 2.25}, "method": "One cell of this glass, which learned potentials quenched from the melt and DFT then relaxed. One cell's values scatter about the glass's. Springs kept the hot anions from pairing. So fast a quench leaves more disorder than a real glass has, and the composition may really crystallise or unmix. VASP then calculated the cells in r²SCAN+rVV10 at one k-point, without spin. A cell counts as relaxed if no force is over 0.15 eV/Å. A learned potential proposes how the ions follow a strain or a field, and directions in which it slides are pinned. That can leave one cell's modulus a fifth too high. The moduli are Voigt's averages, an upper bound. Neighbours are counted within 1.32 times the cation's usual distance to its three nearest anions, and their means are over the cations. The mean bond length averages each kind of bond's median. The formation energy is from the elements' crystals and molecules, whose runs had their own cutoff and k-meshes, with no correction. The electrons' responses are plain r²SCAN's. The spectrum is of independent electrons on a finer mesh, with the empty bands raised by HSE06's shift. Tauc's line is fitted where α is 30,000 to 200,000 per cm, and no gap is given where it ends well below the cells' lowest transitions. The index is at 633 nm, from ε∞ in a finite field, with that spectrum's dispersion.", "check_against_measurements": {"summary": "Against measurements on dense films and bulk glasses of oxides and oxynitrides, this method's mean error, and its root-mean-square error in a change, were: density 1% low and 5% (45 cases); Young's modulus 18% low and 21% (29 cases); index 1% high and 3% (34 cases); dielectric constant κ 3% low and 37% (76 cases); Tauc gap 13% low and 23% (31 cases, and 1 with no value). Over amorphous materials of all sorts, they were 1% high and 2% for 50 bond lengths, and 1% high and 13% for 53 coordination numbers. No formation energy or thermal conductivity was compared.", "properties": {"density": {"bar": "met", "least_change_taken_as_resolved": "12%"}, "Young's modulus": {"bar": "missed, with an error in a change of 21% (23% among films), against a bar of 11% and 64% for predicting no change", "least_change_taken_as_resolved": "26%"}, "refractive index": {"bar": "missed, with an error in a change of 4.1% among films, against a bar of 3.5% and 19% for predicting no change", "least_change_taken_as_resolved": "7%"}, "dielectric constant κ": {"bar": "missed, with an error in a change of 37% (45% among films), against a bar of 15% and 90% for predicting no change", "least_change_taken_as_resolved": "57%"}, "Tauc gap": {"bar": "missed, with an error in a change of 23%, against a bar of 9% and 39% for predicting no change", "least_change_taken_as_resolved": "26%"}, "mean bond length": {"bar": "missed, with an error in a change of 2.7% among films, against a bar of 2% and 22% for predicting no change", "least_change_taken_as_resolved": "4%"}, "mean coordination number": {"bar": "missed, with an error in a change of 13% (15% among films), against a bar of 10% and 69% for predicting no change", "least_change_taken_as_resolved": "17%"}}}, "atoms_in_the_cell": {"Hf": 23, "N": 20, "O": 40, "Si": 11, "Sr": 2}, "density_g_per_cm3": 7.447, "youngs_modulus_gpa": 156.615, "mean_coordination": 5.444, "mean_bond_length_angstrom": 2.063, "formation_energy_ev_per_atom": -2.767, "static_dielectric_constant": 16.602, "refractive_index": 2.121, "tauc_gap_ev": 4.081, "bulk_modulus_gpa": 123.981, "shear_modulus_gpa": 60.729, "electronic_dielectric_constant": 4.322, "hse06_gap_between_levels_at_gamma_ev": 3.878, "failures": [], "structure_from_the_learned_potential": {"cubic_cell_side_angstrom": 10.728, "positions_angstrom": {"Hf": [[6.964, 3.932, 0.597], [6.389, 2.547, 3.376], [5.052, 8.211, 6.137], [5.5, 0.686, 7.56], [5.273, 8.579, 9.778], [0.721, 4.837, 0.625], [7.131, 9.501, 1.601], [0.436, 8.458, 10.712], [8.399, 2.681, 8.654], [8.362, 10.109, 9.021], [8.117, 7.985, 4.875], [0.055, 4.422, 7.285], [5.747, 6.302, 3.401], [4.585, 0.898, 0.297], [10.546, 5.971, 4.466], [2.834, 2.893, 1.831], [7.504, 4.807, 5.81], [2.553, 2.807, 8.688], [2.747, 10.294, 4.932], [3.762, 9.047, 2.237], [2.706, 9.861, 8.078], [0.123, 8.449, 6.837], [9.969, 1.461, 0.674]], "N": [[9.977, 2.249, 7.11], [7.334, 1.01, 8.345], [4.457, 10.509, 9.236], [6.741, 6.887, 6.229], [6.92, 8.058, 0.254], [10.172, 8.233, 4.666], [6.772, 8.89, 8.262], [1.923, 9.094, 6.23], [9.916, 10.14, 7.617], [1.763, 9.555, 3.213], [2.692, 4.893, 1.114], [5.236, 9.777, 1.024], [4.553, 9.628, 4.068], [3.062, 0.67, 1.714], [1.665, 0.945, 8.163], [9.955, 4.24, 5.341], [8.325, 5.709, 0.796], [7.851, 3.665, 2.458], [4.423, 2.342, 7.784], [8.331, 6.045, 3.95]], "O": [[10.33, 5.113, 2.453], [9.919, 1.266, 9.38], [1.941, 3.816, 6.977], [0.438, 0.896, 2.477], [8.397, 10.662, 0.457], [4.394, 2.894, 3.078], [0.862, 6.586, 10.495], [3.982, 4.565, 8.892], [0.495, 6.307, 6.611], [6.485, 3.597, 9.312], [7.598, 6.414, 8.976], [0.521, 10.598, 0.37], [8.604, 4.435, 7.595], [6.002, 2.164, 1.146], [1.27, 8.576, 8.762], [1.502, 3.183, 3.354], [5.554, 1.271, 5.208], [6.827, 0.387, 3.204], [0.826, 4.212, 9.263], [4.187, 10.209, 6.566], [6.887, 8.116, 3.185], [5.844, 4.381, 6.893], [7.778, 2.757, 5.292], [1.318, 6.877, 3.508], [2.26, 9.042, 0.823], [4.123, 6.96, 10.445], [5.443, 5.217, 1.431], [3.362, 2.462, 10.549], [10.003, 1.706, 4.39], [8.904, 7.69, 6.941], [10.437, 8.383, 1.919], [8.671, 2.947, 10.642], [4.123, 7.039, 2.274], [9.281, 8.123, 9.955], [4.152, 7.994, 7.944], [4.511, 6.839, 4.824], [6.016, 4.508, 4.306], [0.73, 2.803, 0.793], [6.751, 9.567, 5.467], [1.841, 1.313, 4.93]], "Si": [[0.778, 1.816, 3.817], [1.588, 10.539, 1.693], [5.908, 10.579, 4.462], [10.711, 0.89, 7.915], [9.402, 2.652, 5.536], [5.232, 3.784, 8.256], [0.565, 8.322, 3.313], [8.677, 5.169, 2.409], [8.103, 7.008, 10.446], [4.0, 5.956, 0.987], [7.48, 7.436, 7.699]], "Sr": [[3.747, 3.438, 5.392], [2.494, 6.329, 8.583]]}}, "structure_relaxed_by_dft": {"cubic_cell_side_angstrom": 10.71, "positions_angstrom": {"Hf": [[6.952, 3.925, 0.592], [6.373, 2.553, 3.369], [5.024, 8.192, 6.117], [5.502, 0.666, 7.529], [5.271, 8.555, 9.751], [0.691, 4.829, 0.637], [7.135, 9.491, 1.618], [0.433, 8.441, 10.689], [8.391, 2.673, 8.649], [8.345, 10.084, 9.028], [8.101, 7.975, 4.87], [0.058, 4.414, 7.273], [5.731, 6.285, 3.394], [4.601, 0.904, 0.273], [10.547, 5.961, 4.461], [2.821, 2.886, 1.817], [7.495, 4.795, 5.802], [2.535, 2.809, 8.686], [2.744, 10.29, 4.917], [3.776, 9.047, 2.206], [2.702, 9.845, 8.069], [0.123, 8.416, 6.836], [9.951, 1.463, 0.669]], "N": [[9.955, 2.234, 7.093], [7.306, 1.008, 8.381], [4.443, 10.48, 9.215], [6.734, 6.873, 6.2], [6.932, 8.072, 0.241], [10.162, 8.21, 4.673], [6.76, 8.883, 8.215], [1.91, 9.104, 6.223], [9.889, 10.105, 7.628], [1.749, 9.554, 3.21], [2.676, 4.889, 1.12], [5.25, 9.766, 0.998], [4.543, 9.603, 4.054], [3.072, 0.651, 1.687], [1.659, 0.947, 8.169], [9.93, 4.228, 5.333], [8.327, 5.712, 0.8], [7.834, 3.681, 2.466], [4.423, 2.32, 7.789], [8.314, 6.041, 3.96]], "O": [[10.31, 5.109, 2.46], [9.89, 1.257, 9.363], [1.944, 3.805, 6.964], [0.45, 0.911, 2.456], [8.406, 10.657, 0.485], [4.369, 2.895, 3.072], [0.876, 6.569, 10.486], [3.972, 4.556, 8.876], [0.509, 6.292, 6.596], [6.477, 3.59, 9.305], [7.545, 6.407, 8.961], [0.526, 10.578, 0.354], [8.586, 4.429, 7.588], [6.013, 2.172, 1.164], [1.273, 8.554, 8.741], [1.478, 3.202, 3.335], [5.522, 1.272, 5.202], [6.821, 0.388, 3.197], [0.804, 4.202, 9.243], [4.174, 10.172, 6.55], [6.862, 8.096, 3.182], [5.84, 4.361, 6.883], [7.753, 2.737, 5.284], [1.328, 6.865, 3.492], [2.254, 9.0, 0.823], [4.117, 6.953, 10.43], [5.435, 5.212, 1.417], [3.371, 2.467, 10.532], [9.977, 1.685, 4.379], [8.9, 7.645, 6.926], [10.406, 8.377, 1.916], [8.674, 2.955, 10.634], [4.113, 7.036, 2.275], [9.277, 8.091, 9.902], [4.145, 7.966, 7.93], [4.482, 6.803, 4.825], [5.996, 4.493, 4.302], [0.75, 2.798, 0.773], [6.741, 9.563, 5.454], [1.849, 1.333, 4.912]], "Si": [[0.771, 1.83, 3.808], [1.588, 10.519, 1.677], [5.888, 10.563, 4.447], [10.688, 0.878, 7.901], [9.378, 2.639, 5.523], [5.222, 3.767, 8.245], [0.566, 8.316, 3.312], [8.659, 5.178, 2.421], [8.091, 6.998, 10.421], [3.983, 5.95, 0.994], [7.459, 7.42, 7.671]], "Sr": [[3.762, 3.439, 5.388], [2.488, 6.32, 8.58]]}}, "run_times": ["melt and quench on the learned potential PET-MAD-S 1.6 (with VASP's single points, to correct its pressure), 6 runs (96 to 99 atoms): 5,902 to 8,012 s each on 4 vCPUs (AMD EPYC).", "r²SCAN+rVV10 relaxation in VASP, 6 runs (96 to 99 atoms): 249 to 1,085 s each on 16 vCPUs (AMD EPYC, Intel Xeon).", "r²SCAN response to a field in VASP, 4 runs (96 to 99 atoms): 845 to 1,856 s each on 16 vCPUs (AMD EPYC, Intel Xeon).", "r²SCAN+rVV10 force constants in VASP, 4 runs (96 to 99 atoms): 597 to 1,650 s each on 16 vCPUs (AMD EPYC).", "r²SCAN+rVV10 elastic constants in VASP, 6 runs (96 to 99 atoms): 692 to 1,904 s each on 16 vCPUs (AMD EPYC, Intel Xeon).", "HSE06 levels in VASP, 4 runs (96 to 99 atoms): 199 to 263 s each on 16 vCPUs (AMD EPYC, Intel Xeon).", "r²SCAN optical spectrum in VASP, 4 runs (96 to 99 atoms): 680 to 876 s each on 16 vCPUs (AMD EPYC, Intel Xeon)."]}